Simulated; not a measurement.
{"material": "amorphous SiO₂/largely crystalline HfO₂ with an oxide layer of 75% In and 25% Ti", "family": "dipole layers between amorphous silica and largely crystalline hafnia", "design": {"dopant": "In", "codopant": "Ti", "share": 25}, "added_cations_1e14_per_cm2": {"In": 5.44, "Ti": 1.81}, "method": "Learned potentials made this structure. NEP89 quenched the two films, and PET-MAD relaxed them, and then, with every mass set to 25 u, melted the middle of the stack at 5000 K, held it at 3200 K for 4.5 ps, cooled it to 1400 K in 9 ps and then to 100 K, and relaxed it. r²SCAN at 500 eV (PAW, Γ point, dipole correction) then relaxed it for up to 12 steps, towards 0.12 eV/Å. Atoms tagged 0 stayed where the potentials put them, and those tagged 2 moved as one body. The undoped stacks' and crystalline oxides' values were calculated beforehand in the DFT code, with the same PAW files. A threshold shift is the vacuum step of a blank, which is the same stack with a layer of HfO₂, less this stack's.", "check_against_measurements": "This method missed its check: for six elements, differences between mean shifts were 0.32 V off, where 0.25 was allowed and predicting no change gives 0.44. That supports a large change's direction, and not its size. The other quantities are unchecked. No measured shift was compared for In. Measured with Ti alone, in other stacks: about +0.25 V for 1 nm of its oxide (Maeng et al., Applied Physics Letters 96, 082905, 2010).", "limits": "There is no silicon channel, gate metal or fixed charge, and the layer was put at the interface by hand. The potentials have no explicit long-range electrostatics. PET-MAD's energies favour large dipoles more than r²SCAN's do, so it probably exaggerates differences between layers. The slab's free faces can set its gap. The melt's height is fixed by an assumed volume for each oxide, which the added thickness mostly repeats.", "note": "This is one small glass. Its step scatters from glass to glass by 0.6 to 1.2 V, depending on the layer, so only the mean of many is a prediction. A state's shares are as the DFT code divides it among the atoms, and another division would give other shares.", "zero_of_the_shifts": "The blank only adds HfO₂ to HfO₂, which should shift nothing, yet its vacuum step lies 0.26 ± 0.05 V from that of the stack with no layer, for an unknown cause. So the zero of these shifts is unsure by about that much, and those from the blank were mostly more negative than the measured ones. This layer's mean shift is negative from the blank and positive from the stack with no layer, so the calculation doesn't show which way it moves a threshold.", "threshold_shift_of_all_cells_V": {"mean": -0.043, "standard_error": 0.065, "cells": 127, "mean_from_the_stack_with_no_layer": 0.22}, "r2SCAN": {"vacuum_step_hafnia_less_silica_eV": 0.706, "slab_gap_eV": 2.009, "highest_filled_state_shares": {"Si": 0.0, "O": 0.96, "Hf": 0.04, "Ti": 0.0, "In": 0.0}, "lowest_empty_state_shares": {"Si": 0.18, "O": 0.57, "Hf": 0.01, "Ti": 0.01, "In": 0.23}, "threshold_shift_V": -2.501, "largest_force_left_eV_per_angstrom": 0.253, "dopants": {"In": {"effective_coordination_number": 4.62, "oxygen_bond_angstrom": 2.109, "share_of_its_oxygens_on_Si": 0.64, "share_of_its_oxygens_on_Hf": 0.41}, "Ti": {"effective_coordination_number": 4.87, "oxygen_bond_angstrom": 1.907, "share_of_its_oxygens_on_Si": 0.2, "share_of_its_oxygens_on_Hf": 0.8}}, "Si_O_Si_bridges": 39, "oxygens_on_one_Si": 17, "O_O_bonds": 0}, "structure_from_the_learned_potentials": {"cell_angstrom": [10.5, 10.5, 29.0], "elements": "Si O O Si O O Si O O O O O O O O O O O Si Si O Si O O O O Si Si O O Si O O Si Si O Si O Si Si O O O O Si Si O O O O O O O Si Si O O O Si Si Si O O Si O O O Si O O O Si O O O O Hf O O O O Hf O O O O Hf O O O O O O Hf O Hf O O Hf O O O O Hf Hf Hf Hf Hf O Hf Hf Hf Hf O Hf Hf Hf O Hf O O O O Hf O Hf O O O O O O O O O O Hf O O Hf O Hf O O O O Ti In In O O O O O O O O In O O In In O In Ti", "tags": "001001101000110110010000100110111011001001111000011011011100100101110101111211211112112222121222212212221121211121221122111221112212122211222112111111111111111111111", "positions_angstrom": [[9.808, 4.388, 6.092], [6.827, 3.411, 7.886], [1.304, 4.569, 14.972], [0.954, 9.727, 6.539], [6.502, 7.398, 5.543], [6.934, 5.897, 15.139], [2.965, 4.553, 9.402], [2.878, 5.903, 8.448], [8.552, 7.45, 9.892], [0.759, 0.532, 5.554], [5.803, 4.938, 6.095], [9.678, 7.114, 7.547], [6.782, 5.779, 12.314], [4.442, 0.053, 11.437], [9.866, 4.404, 7.707], [3.086, 8.387, 9.256], [9.416, 1.307, 12.018], [4.779, 7.23, 7.38], [6.358, 0.833, 6.527], [8.577, 0.133, 11.204], [8.28, 4.0, 5.698], [10.03, 7.358, 5.984], [0.396, 3.266, 5.599], [7.738, 0.859, 7.426], [6.464, 3.985, 10.393], [0.888, 8.255, 5.858], [6.811, 3.658, 6.289], [9.913, 6.956, 10.686], [1.912, 10.058, 10.866], [4.859, 0.7, 7.243], [0.014, 4.203, 9.186], [2.844, 7.721, 11.769], [1.558, 7.208, 15.386], [3.263, 0.778, 7.678], [5.803, 3.852, 9.007], [3.3, 4.685, 10.986], [3.914, 7.117, 8.724], [10.159, 9.804, 7.561], [5.807, 10.13, 12.228], [6.037, 6.415, 6.739], [4.265, 3.652, 8.705], [0.219, 3.402, 12.832], [6.977, 0.368, 11.333], [1.584, 3.774, 9.103], [3.216, 9.599, 16.341], [0.844, 1.93, 6.404], [7.196, 6.24, 7.897], [6.655, 10.052, 5.546], [10.175, 5.834, 5.417], [2.539, 1.81, 11.837], [10.359, 5.573, 9.982], [2.39, 1.992, 6.967], [0.615, 7.958, 10.293], [3.09, 0.66, 10.827], [7.415, 8.677, 5.941], [8.966, 9.3, 11.996], [9.805, 3.124, 10.192], [3.288, 1.066, 9.273], [9.21, 0.554, 8.073], [8.287, 7.394, 8.315], [9.561, 2.895, 11.777], [6.299, 2.237, 5.683], [8.869, 8.301, 5.296], [2.086, 8.497, 10.541], [10.222, 1.77, 7.604], [8.211, 3.633, 12.266], [5.925, 8.538, 12.336], [6.719, 4.184, 12.022], [7.6, 8.695, 7.583], [9.002, 0.294, 9.645], [2.43, 9.941, 7.207], [0.063, 3.716, 14.462], [6.214, 5.579, 19.966], [6.424, 8.589, 15.829], [3.238, 3.904, 17.031], [6.265, 9.03, 23.693], [6.423, 0.035, 15.578], [9.803, 6.719, 12.26], [2.767, 9.032, 23.694], [8.358, 0.293, 15.056], [4.472, 10.203, 17.188], [3.46, 2.017, 16.632], [10.283, 10.019, 16.747], [4.512, 6.627, 21.69], [9.243, 4.652, 14.711], [3.828, 8.608, 15.219], [4.51, 2.629, 23.266], [9.764, 6.591, 23.651], [1.014, 9.352, 21.881], [2.764, 3.778, 23.704], [9.37, 7.767, 15.1], [6.261, 1.336, 23.637], [7.463, 0.74, 17.53], [2.764, 10.467, 22.161], [1.006, 1.381, 21.681], [6.266, 10.467, 22.164], [4.51, 1.376, 21.681], [2.624, 10.315, 19.955], [9.765, 10.471, 22.167], [9.765, 9.034, 23.699], [9.792, 5.324, 20.022], [4.515, 9.35, 21.875], [8.014, 1.38, 21.685], [4.516, 7.883, 23.271], [0.898, 10.475, 18.653], [8.199, 0.976, 19.551], [1.011, 2.629, 23.271], [0.807, 6.556, 19.586], [6.259, 3.778, 23.694], [0.24, 7.989, 16.689], [7.938, 4.907, 19.257], [6.386, 2.569, 17.578], [8.017, 7.883, 23.272], [1.014, 6.093, 17.613], [6.262, 5.218, 22.17], [2.762, 5.218, 22.177], [5.271, 7.061, 15.518], [6.569, 4.569, 17.519], [1.014, 7.885, 23.276], [9.762, 1.339, 23.642], [5.475, 1.885, 15.942], [9.798, 10.456, 20.063], [6.397, 0.115, 20.015], [9.764, 5.221, 22.178], [8.017, 6.629, 21.689], [4.496, 10.463, 19.277], [8.208, 2.928, 16.393], [4.748, 8.43, 19.233], [8.015, 4.103, 21.884], [8.018, 9.352, 21.879], [0.191, 8.247, 18.804], [2.764, 6.59, 23.647], [2.036, 1.328, 17.829], [2.76, 1.336, 23.632], [1.013, 4.105, 21.889], [6.267, 6.588, 23.642], [2.38, 5.495, 16.35], [3.012, 2.638, 14.453], [4.509, 4.1, 21.879], [8.012, 2.632, 23.271], [9.761, 3.78, 23.703], [4.537, 6.577, 19.355], [2.72, 5.9, 19.863], [1.01, 6.632, 21.693], [9.852, 1.545, 18.196], [4.976, 6.571, 9.83], [9.327, 1.275, 16.493], [9.541, 9.484, 13.931], [4.922, 6.838, 11.869], [5.58, 3.418, 12.795], [4.223, 6.462, 17.141], [4.736, 1.91, 18.478], [7.676, 2.933, 19.281], [4.149, 6.425, 13.889], [5.802, 0.205, 13.737], [8.816, 5.678, 17.561], [1.087, 9.696, 13.651], [8.416, 6.388, 13.672], [2.069, 9.004, 17.311], [0.031, 2.183, 15.121], [3.563, 3.482, 12.687], [2.43, 7.997, 13.744], [2.726, 0.377, 15.493], [1.715, 1.153, 13.827], [7.999, 4.784, 16.25]]}, "structure_after_r2SCAN": {"cell_angstrom": [10.5, 10.5, 29.0], "elements": "Si O O Si O O Si O O O O O O O O O O O Si Si O Si O O O O Si Si O O Si O O Si Si O Si O Si Si O O O O Si Si O O O O O O O Si Si O O O Si Si Si O O Si O O O Si O O O Si O O O O Hf O O O O Hf O O O O Hf O O O O O O Hf O Hf O O Hf O O O O Hf Hf Hf Hf Hf O Hf Hf Hf Hf O Hf Hf Hf O Hf O O O O Hf O Hf O O O O O O O O O O Hf O O Hf O Hf O O O O Ti In In O O O O O O O O In O O In In O In Ti", "tags": "001001101000110110010000100110111011001001111000011011011100100101110101111211211112112222121222212212221121211121221122111221112212122211222112111111111111111111111", "positions_angstrom": [[9.808, 4.388, 6.092], [6.827, 3.411, 7.886], [1.163, 5.253, 14.445], [0.954, 9.727, 6.539], [6.502, 7.398, 5.543], [6.839, 6.679, 14.713], [2.942, 4.548, 9.356], [2.878, 5.903, 8.448], [8.562, 7.43, 9.88], [0.759, 0.532, 5.554], [5.803, 4.938, 6.095], [9.678, 7.114, 7.547], [6.789, 6.193, 12.001], [4.224, -0.152, 11.398], [9.866, 4.404, 7.707], [3.052, 8.422, 9.107], [9.078, 1.442, 11.927], [4.779, 7.23, 7.38], [6.358, 0.833, 6.527], [8.375, 0.135, 11.176], [8.28, 4.0, 5.698], [10.03, 7.358, 5.984], [0.396, 3.266, 5.599], [7.738, 0.859, 7.426], [6.383, 4.111, 10.375], [0.888, 8.255, 5.858], [6.811, 3.658, 6.289], [10.007, 6.988, 10.561], [1.775, 10.2, 10.616], [4.859, 0.7, 7.243], [0.031, 4.196, 9.159], [2.668, 7.931, 11.651], [1.303, 7.91, 14.958], [3.263, 0.778, 7.678], [5.796, 3.839, 8.995], [3.25, 4.809, 10.905], [3.914, 7.117, 8.724], [10.159, 9.804, 7.561], [5.621, 10.218, 12.236], [6.037, 6.415, 6.739], [4.265, 3.652, 8.705], [0.112, 3.563, 12.591], [6.748, 0.215, 11.127], [1.586, 3.726, 9.055], [3.058, 10.239, 16.004], [0.844, 1.93, 6.404], [7.196, 6.24, 7.897], [6.655, 10.052, 5.546], [10.175, 5.834, 5.417], [2.656, 1.964, 11.723], [10.472, 5.574, 9.947], [2.39, 1.992, 6.967], [0.57, 8.056, 9.982], [3.024, 0.721, 10.767], [7.415, 8.677, 5.941], [8.694, 9.419, 12.202], [9.709, 3.128, 10.063], [3.369, 1.125, 9.243], [9.21, 0.554, 8.073], [8.287, 7.394, 8.315], [9.386, 3.007, 11.643], [6.299, 2.237, 5.683], [8.869, 8.301, 5.296], [2.01, 8.629, 10.322], [10.222, 1.77, 7.604], [8.152, 3.894, 12.113], [5.716, 8.665, 12.754], [6.731, 4.589, 11.94], [7.6, 8.695, 7.583], [8.945, 0.236, 9.643], [2.43, 9.941, 7.207], [-0.098, 4.365, 14.116], [6.087, 6.285, 19.529], [6.299, 9.352, 15.702], [3.138, 4.636, 16.586], [6.138, 9.716, 23.24], [6.197, 0.775, 15.379], [9.925, 6.889, 12.128], [2.64, 9.719, 23.242], [8.074, 1.139, 14.725], [4.307, 10.926, 16.813], [3.252, 2.709, 16.32], [10.07, 10.615, 16.288], [4.385, 7.313, 21.238], [9.083, 5.29, 14.273], [3.667, 9.248, 14.852], [4.383, 3.316, 22.814], [9.637, 7.277, 23.199], [0.887, 10.038, 21.429], [2.637, 4.464, 23.252], [9.13, 8.346, 14.88], [6.134, 2.023, 23.185], [7.24, 1.545, 17.158], [2.637, 11.153, 21.709], [0.879, 2.068, 21.229], [6.139, 11.154, 21.712], [4.383, 2.063, 21.229], [2.465, 11.002, 19.52], [9.638, 11.158, 21.715], [9.638, 9.721, 23.247], [9.691, 5.935, 19.568], [4.388, 10.036, 21.423], [7.887, 2.067, 21.233], [4.389, 8.57, 22.819], [0.745, 11.097, 18.27], [8.039, 1.719, 19.156], [0.884, 3.316, 22.819], [0.749, 7.094, 19.123], [6.132, 4.464, 23.242], [0.052, 8.498, 16.399], [7.827, 5.67, 18.824], [6.18, 3.404, 17.198], [7.89, 8.57, 22.82], [1.109, 6.746, 17.14], [6.135, 5.904, 21.718], [2.636, 5.905, 21.725], [5.219, 7.815, 15.208], [6.485, 5.398, 17.084], [0.888, 8.572, 22.824], [9.635, 2.025, 23.19], [5.286, 2.644, 15.576], [9.612, 11.104, 19.605], [6.275, 0.802, 19.582], [9.637, 5.907, 21.726], [7.89, 7.316, 21.237], [4.36, 11.167, 18.919], [8.042, 3.702, 16.044], [4.565, 9.147, 18.819], [7.888, 4.79, 21.432], [7.891, 10.038, 21.427], [0.067, 8.816, 18.461], [2.637, 7.277, 23.195], [1.804, 2.009, 17.438], [2.633, 2.022, 23.18], [0.886, 4.791, 21.437], [6.14, 7.274, 23.19], [2.438, 6.197, 15.671], [2.759, 3.265, 14.266], [4.382, 4.787, 21.427], [7.885, 3.318, 22.819], [9.634, 4.467, 23.251], [4.411, 7.28, 18.952], [2.648, 6.502, 19.48], [0.883, 7.318, 21.241], [9.686, 2.231, 17.816], [4.928, 6.769, 9.92], [9.062, 2.093, 16.167], [9.398, 10.223, 14.084], [4.694, 6.978, 11.967], [5.594, 4.004, 12.861], [4.176, 7.183, 16.781], [4.562, 2.638, 18.095], [7.515, 3.698, 18.851], [3.85, 6.717, 13.957], [5.584, 0.719, 13.477], [8.774, 6.492, 17.122], [0.796, 10.421, 13.257], [8.255, 7.33, 13.216], [1.907, 9.65, 16.958], [-0.13, 2.911, 14.947], [3.656, 3.684, 12.571], [2.149, 8.825, 13.423], [2.565, 0.992, 15.139], [1.416, 1.828, 13.639], [7.922, 5.599, 15.81]]}, "run_times": ["melt and quench of 2 cells with the learned potential PET-MAD, 64 runs (165 atoms): 2,012 to 5,506 s each on 4 vCPUs (AMD EPYC, Intel Xeon).", "r²SCAN relaxation, 127 runs (165 atoms): 102 to 1,129 s each on 16 vCPUs (AMD EPYC, Intel Xeon).", "HSE06 single point, 4 runs (165 atoms): 474 to 1,427 s each on 16 vCPUs (AMD EPYC, Intel Xeon)."]}